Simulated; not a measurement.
{"formula": "Y2InAl2", "space_group": "P4/mbm", "property": "orbital make-up of the electronic states", "method": {"name": "r²SCAN, with Löwdin's projections of the states", "program": "our DFT code", "known_error": "In our tests on 61 crystals, our DFT code and VASP agreed within 0.05 eV on a centre and 1 point on a share nine times in ten, but another choice of orbitals often changes a share by 10 to 60% of itself, and typically moves a centre by 0.1 eV, or by 0.3 for an early metal's d and 0.7 for a metal's p."}, "notes": ["Our DFT code projects the states on free atoms' orbitals, made orthogonal by Löwdin's method, and our own script averages over energy, so counts and shares are approximate.", "A shell's centre is the mean energy of the middle 80% of its filled states, over all its element's atoms, and its marks are the means around their 10% and 90% points. Its count includes its share of the bonds, so a formally empty shell has one too.", "Energies are from the Fermi level, and states are counted down to −17 eV. A shell may have gaps between its marks, so its centre is a mean and needn't be a level. Weight in a distant band can pull a mark far out, and the centre too.", "Densities of states are of both spins, and are converged to about 5%, except beside narrow peaks and in dips. Those at the Fermi level are averaged over about 0.1 eV, so beside a steep edge they take in its tail.", "The rest of the states lies in shells that aren't named, such as most elements' outer s, or in no orbital, as between the atoms. Most metals' empty p shells aren't projected on, so their neighbours' counts and shares take in part of that weight.", "The d shell of Y is wide enough to take in part of the neighbours' states, so its weight in the filled states and at the Fermi level can be too high.", "These states are calculated without spin–orbit coupling, which would split In 5p."], "caution": "The crystal's structure or ground state is in some doubt; see the notes after the results.", "values": {"filled_shells": {"Y 4d": {"electrons_per_atom": 2.1, "centre_eV": -1.63, "lower_mark_eV": -5.2, "upper_mark_eV": -0.3}, "In 5s": {"electrons_per_atom": 1.0, "centre_eV": -6.19, "lower_mark_eV": -8.0, "upper_mark_eV": -2.8}, "In 5p": {"electrons_per_atom": 2.3, "centre_eV": -2.56, "lower_mark_eV": -5.9, "upper_mark_eV": -0.7}, "Al 3p": {"electrons_per_atom": 2.3, "centre_eV": -2.35, "lower_mark_eV": -6.2, "upper_mark_eV": -0.6}}, "states_at_the_fermi_level_per_eV_per_atom": 0.55, "mean_states_per_eV_per_atom_in_ranges_from_the_fermi_level": {"−1.5 to 0 eV": 0.71, "−0.3 to 0 eV": 0.55, "0 to 0.3 eV": 0.44, "0 to 1.5 eV": 0.42}, "shares_at_the_fermi_level_percent": {"Y 4d": 55, "Al 3p": 28, "In 5p": 7, "In 5s": 2, "the rest": 8}, "states_at_the_fermi_level_per_eV_per_atom_of_its_element": {"Y 4d": 0.75, "In 5s": 0.05, "In 5p": 0.19, "Al 3p": 0.39}}, "structure": {"cell": {"a": 7.199, "c": 4.581}, "sites": [["Y", "4g", 0.1701, 0.6701, 0], ["In", "2b", 0, 0, 0.5], ["Al", "4h", 0.3723, 0.8723, 0.5]], "relaxed_in": "r²SCAN", "starting_structure": "a calculated one from the Alexandria database"}, "ground_state": {"method": "r²SCAN", "program": "our DFT code", "energy_above_hull_meV_per_atom": 40, "magnetic_order": "none"}, "notes_on_the_results": {"notes": ["Within 1.5 eV of the Fermi level the density of states, per eV and atom and averaged over about 0.1 eV, is highest (1.37) at −0.85 eV. It stays above half of that from −1.28 to −0.68 eV. Within 1.5 eV of the Fermi level it is lowest (0.28) at +0.45 eV.", "The remaining notes are on the crystal's structure and ground state.", "Another structure of this formula, one from Alexandria in space group Cmmm, lies 12 meV per atom below the crystal."]}, "run_times": {"this_property": ["Our DFT code, r²SCAN single point with density of states (10 atoms, 200 k-points, 1,134-point k-mesh for the density of states): 9 s on 16 vCPUs (AMD EPYC)."]}}